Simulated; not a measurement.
{"formula": "AgIn5O8", "space_group": "F-43m", "property": "orbital make-up of the electronic states", "method": {"name": "r²SCAN, with Löwdin's projections of the states", "program": "our DFT code", "known_error": "In our tests on 61 crystals, our DFT code and VASP agreed within 0.05 eV on a centre and 1 point on a share nine times in ten, but another choice of orbitals often changes a share by 10 to 60% of itself, and typically moves a centre by 0.1 eV, or by 0.3 for an early metal's d and 0.7 for a metal's p."}, "notes": ["Our DFT code projects the states on free atoms' orbitals, made orthogonal by Löwdin's method, and our own script averages over energy, so counts and shares are approximate.", "A shell's centre is the mean energy of the middle 80% of its filled states, over all its element's atoms, and its marks are the means around their 10% and 90% points. Its count includes its share of the bonds, so a formally empty shell has one too.", "What a shell has below the lowest energy that is counted, as in the 2s bands of N, O and F, is left out, so its count can be short.", "Energies are from the Fermi level, and states are counted down to −12 eV, or −17 for In 5s. A shell may have gaps between its marks, so its centre is a mean and needn't be a level. Weight in a distant band can pull a mark far out, and the centre too.", "Densities of states are of both spins, and are converged to about 5%, except beside narrow peaks and in dips. Those at the Fermi level are averaged over about 0.1 eV, so beside a steep edge they take in its tail.", "The rest of the states lies in shells that aren't named, such as most elements' outer s, or in no orbital, as between the atoms. Most metals' empty p shells aren't projected on, so their neighbours' counts and shares take in part of that weight.", "These states are calculated without spin–orbit coupling, which would split In 5p.", "The remaining notes are on the crystal's structure and ground state.", "r²SCAN puts Cu's and Ag's filled d levels too high, so such a compound's gap is typically 0.8 to 1.5 eV too narrow, and can close."], "structure": {"cell": {"a": 9.195}, "sites": [["Ag", "4a", 0, 0, 0], ["In", "4c", 0.25, 0.25, 0.25], ["In", "16e", 0.6274, 0.6274, 0.6274], ["O", "16e", 0.3841, 0.3841, 0.3841], ["O", "16e", 0.8594, 0.8594, 0.8594]], "relaxed_in": "r²SCAN", "starting_structure": "a calculated one from the Alexandria database"}, "values": {"filled_shells": {"Ag 4d": {"electrons_per_atom": 9.8, "centre_eV": -1.32, "lower_mark_eV": -3.5, "upper_mark_eV": -0.1}, "In 5s": {"electrons_per_atom": 0.6, "centre_eV": -5.98, "lower_mark_eV": -6.9, "upper_mark_eV": -4.1}, "In 5p": {"electrons_per_atom": 0.7, "centre_eV": -4.27, "lower_mark_eV": -5.8, "upper_mark_eV": -2.5}, "O 2p": {"electrons_per_atom": 4.9, "centre_eV": -3.59, "lower_mark_eV": -5.9, "upper_mark_eV": -1.5}}, "states_at_the_fermi_level_per_eV_per_atom": null, "mean_states_per_eV_per_atom_in_ranges_from_the_fermi_level": {"−1.5 to 0 eV": 0.48, "−0.3 to 0 eV": 0.96, "0 to 0.3 eV": 0.02, "0 to 1.5 eV": 0.03}, "shares_at_the_fermi_level_percent": {"Ag 4d": 54, "O 2p": 41, "In 5p": 1, "In 5s": 1, "the rest": 3}, "states_at_the_fermi_level_per_eV_per_atom_of_its_element": null}, "ground_state": {"method": "r²SCAN", "program": "our DFT code", "energy_above_hull_meV_per_atom": 113, "magnetic_order": "none"}, "notes_on_the_results": {"notes": ["No value is given for the states at the Fermi level, since the states vary too steeply with energy there for an average to describe them.", "Within 1.5 eV of the Fermi level the density of states, per eV and atom and averaged over about 0.1 eV, is highest (1.16) at −0.05 eV. It stays above half of that from −0.18 to +0.03 eV. Unaveraged, it is under 0.002, as in a gap or a very light band, from about −1.72 to −1.32 eV."]}, "run_times": {"this_property": ["Our DFT code, r²SCAN single point with density of states (14 atoms, 7×7×7 k-mesh, 13×13×13 k-mesh for the density of states): 16 s on 16 vCPUs (AMD EPYC)."]}}